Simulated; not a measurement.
{"formula": "YAuSe2", "space_group": "P-42_1m", "property": "Bader charges", "method": {"name": "r²SCAN, with Bader's analysis of the density", "program": "our DFT code", "known_error": "In our tests on over 100 crystals, our DFT code's and VASP's mean charges of an element differed by 0.01 e in the median, and by about 0.3 e at most, in perchlorates, where our DFT code's match a calculation with all the electrons."}, "notes": ["A Bader charge is not an oxidation state: in a salt it's usually smaller, and in an alloy it also counts how the atoms share the space.", "Our own script averages the atoms' charges, and gives any maximum of the density on a bond between two like atoms of a non-metal or metalloid to those atoms.", "The values leave out spin–orbit coupling."], "caution": "The crystal's structure or ground state is in some doubt; see the notes after the results.", "values": {"mean_charges_e": {"Y": 1.96, "Au": -0.13, "Se": -0.92}, "mean_basin_volumes_Å3": {"Y": 14.9, "Au": 25.0, "Se": 28.3}}, "structure": {"cell": {"a": 6.564, "c": 4.478}, "sites": [["Y", "2c", 0, 0.5, 0.1902], ["Au", "2a", 0, 0, 0], ["Se", "4e", 0.2003, 0.7003, 0.7112]], "relaxed_in": "r²SCAN", "starting_structure": "a calculated one from the Alexandria database"}, "ground_state": {"method": "r²SCAN", "program": "our DFT code", "energy_above_hull_meV_per_atom": 93, "magnetic_order": "none"}, "notes_on_the_results": {"notes": ["The remaining notes are on the crystal's structure and ground state.", "Another structure of this formula, one built by analogy with a form of YAgSe₂, in space group Pnma, lies 37 meV per atom below the crystal.", "At its size, the gap in r²SCAN is typically 20 to 40% too narrow, by our tests, and can be under half the real one."]}, "run_times": {"this_property": ["Our DFT code, r²SCAN single point with Bader charges (8 atoms, 192 k-points): 19 s on 4 vCPUs (AMD EPYC)."]}}